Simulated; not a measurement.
{"formula": "BaAl(BO3)F2", "space_group": "P-62c", "property": "pair of antisites", "of": {"defect": "Al and B on each other's sites", "charge": 0}, "method": {"name": "r²SCAN supercell, relaxed in a fixed cell", "program": "dft", "known_error": "It wasn't checked against measurement; in our tests larger cells changed it by up to 0.52 eV, and may change it by more where the two atoms aren't neighbours or leave their sites."}, "notes": ["Two nearby atoms of unlike elements, from among Al, B and Ba, were exchanged in a supercell of 112 atoms that repeats every 10.6 Å, and all atoms were relaxed in the fixed cell.", "Only the neutral defect was calculated, though in a crystal with a gap a charged one may cost less.", "The remaining notes are on the crystal's structure and ground state.", "The gap in r²SCAN is typically 20 to 30% too narrow, by our tests."], "structure": {"cell": {"a": 4.887, "c": 9.373}, "sites": [["Ba", "2a", 0, 0, 0], ["Al", "2c", "1/3", "2/3", 0.25], ["B", "2d", "2/3", "1/3", 0.25], ["O", "6h", 0.3829, 0.0555, 0.25], ["F", "4f", "1/3", "2/3", 0.0538]], "relaxed_in": "r²SCAN", "starting_structure": "a measured one from the Crystallography Open Database"}, "values": {"energy_to_exchange_two_nearby_atoms_eV": 2.34}, "ground_state": {"method": "r²SCAN", "program": "dft", "energy_above_hull_meV_per_atom": 0, "magnetic_order": "none"}, "notes_on_the_results": {"notes": ["The cheapest pair is Al–B (2.82 Å), whose exchange takes 2.34 eV.", "The mean distance to the atoms that were nearest to each site goes from 1.81 to 1.79 Å with B on Al's site (3 O and 2 F, which end at 1.41 to 3.05 Å) and from 1.37 to 1.71 Å with Al on B's site (3 O). Those atoms are each site's nearest before the swap, and needn't be so afterwards. The distances that shorten by 0.4 Å or more, to under 3.6 Å, are 1 Al–F from 2.85 to 1.77 Å, 1 B–F from 2.85 to 1.62 Å, 3 O–O from 3.10 to 2.44 Å, 2 Al–F from 4.01 to 3.42 Å, 3 F–O from 3.16 to 2.39 Å, 1 B–O from 3.51 to 2.97 Å and 4 more, which may include new bonds. In all, 2 F move by 0.7 to 0.9 Å.", "The crystal's gap in r²SCAN is 7.20 eV, and the swap leaves 2.0 electrons in it, about 0.4 eV above the valence band. Further filled levels lie up to about 0.3 eV above the valence band.", "A learned potential (PET-OMat) gave DFT its first guesses. It also pushed the atoms around this pair to look for other minima, and the lowest that it reached in that way led DFT to the same energy as another starting structure. Also relaxed: B–Ba (3.67 Å), 8.00 eV higher; B–Ba (6.11 Å) from a pushed guess, 10.05 eV higher. B–Ba (6.11 Å), which is much dearer, fails a check, so its own energy is unsure. One Ba lies 6.1 Å away, about as far as the supercell reaches, yet its bond to one O, which is 5.0 Å from the defect, goes from 2.93 to 3.27 Å. So the distortion may be that of the defect and its copies together, and a lone one's may differ. A further pair was relaxed only with that potential, which puts Al–Ba (3.67 Å) higher, though it can misrank them.", "The remaining notes are on the crystal's structure and ground state.", "The crystal's relaxation began in space group P-6 with 16 atoms in the primitive cell, and ended within 0.03 Å of the higher symmetry of space group P-62c."]}, "run_times": {"this_property": ["The learned potential PET-OMat, relaxations of a supercell with an antisite pair, 2 runs (112 atoms): 3.4 min (3 defect positions) and 4.8 min (1 defect position) on 16 vCPUs.", "r²SCAN relaxation in a fixed cell, 6 runs (112 atoms, 8 k-points): from 43 s (5 steps) to 2.6 min (20 steps) on 16 vCPUs (AMD EPYC), summing to 7.0 min.", "r²SCAN single point, 10 runs (112 atoms): from 44 s (12 k-points) to 65 s (8 k-points, spin-polarised) on 16 vCPUs (AMD EPYC), summing to 9.3 min.", "r²SCAN single point, 2 runs (16 atoms): 16 s (56 k-points) and 21 s (84 k-points) on 4 vCPUs (AMD EPYC).", "Together these used 6.6 vCPU-hours.", "Its runs, timed or not, include those on the perfect crystal."]}}